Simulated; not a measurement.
{"material": "amorphous Sc₀.₉Al₀.₁O₁.₂₉N₀.₁₄ on 4H-SiC", "family": "amorphous insulators on GaN and silicon carbide", "design": {"channel": "4H-SiC", "host": "Sc", "guest": "Al", "share": 0.1, "nitrogen": 0.1}, "what": "one periodic stack of amorphous Sc₀.₉Al₀.₁O₁.₂₉N₀.₁₄ and 4H-SiC(0001), with two interfaces", "formula": "Al4Sc37C120H24N7O63Si120", "method": "Quenched from the melt with the learned potential PET-MAD, and partly relaxed in r²SCAN with the channel's inner planes held. The barriers use this stack's line-up, HSE06 edges for the channel, and dielectric-dependent PBE0 edges for the vibrating glass. The channel is two mirrored halves, whose backs are capped with hydrogen and face each other across a gap.", "check_against_measurements": {"summary": "Barriers for holes were compared with 18 photoemission values from three groups, mostly of simple oxides on GaN. A change of insulator within one group's values was 0.63 eV off, against 1.03 eV for predicting no change, but among the metal oxides alone it was hardly better than predicting no change. Barriers for electrons failed the same check (1.6 eV off, no better than no change), and oxynitrides, the interface's own dipole and the other properties are unchecked.", "properties": {"barrier for holes": {"bar": "missed, with an error in a change of 0.63 eV, where 0.5 was allowed and predicting no change gives 1.03", "least_change_taken_as_resolved": "0.65 eV"}}, "failed": {"barrier for electrons": "an error in a change of 1.63 eV, against a bar of 0.50 and 1.60 for predicting no change"}}, "known_limit": "Against 12 measured cases on GaN and SiC, ten of this method's conduction edges were within about 0.8 eV, as often high as low. MgO's was about 3 eV too low, and that of an oxide of Al and Ti 1.5 eV too high. So a change in the barrier for electrons between insulators was no better than predicting none.", "caveats": ["By our own rule, a cell is partly crystallised if its cations' strongest Bragg peak is over half a perfect crystal's. Glassy ones have 0.15 to 0.4 of it, and some lie between.", "The hybrid's gaps of these glasses can miss those of real films by about 2 eV either way. Silica's is 9.9 eV against a measured 8.9 (Afanas'ev and Stesmans, 2000), and MgO's barriers on GaN are 2.3 eV for holes and 0.1 for electrons, against a measured 1.2 and 2.8 (Supardan and colleagues, 2019)."], "quench_ps": 13.8, "partly_crystallised": false, "strongest_bragg_peak_of_the_cations": 0.388, "barriers_ev": {"electrons": 0.394, "holes": 1.475}, "r2scan_gap_at_one_k_point_ev": 2.781, "largest_force_left_ev_angstrom": 0.122, "structure_from_learned_potential": {"lattice_angstrom": [[9.228, 5.328, 0.0], [-9.228, 5.328, 0.0], [0.0, 0.0, 43.61]], "sites_fractional": [["Si", 0.9991, 0.5094, 0.6292], ["Si", 0.1663, 0.8409, 0.6294], ["Si", 0.9984, 0.0048, 0.6288], ["Si", 0.1648, 0.3384, 0.6283], ["Si", 0.3332, 0.6745, 0.6286], ["Si", 0.3311, 0.1754, 0.629], ["Si", 0.4984, 0.5062, 0.6287], ["Si", 0.6636, 0.8386, 0.6291], ["Si", 0.5005, 0.0081, 0.6293], ["Si", 0.6687, 0.3424, 0.6281], ["Si", 0.8315, 0.6728, 0.6289], ["Si", 0.8328, 0.1729, 0.6279], ["C", 0.1676, 0.6748, 0.6143], ["C", 0.3328, 0.0073, 0.6148], ["C", 0.1639, 0.1711, 0.6142], ["C", 0.3316, 0.5056, 0.6142], ["C", 0.4997, 0.8398, 0.6144], ["C", 0.4994, 0.339, 0.6146], ["C", 0.6661, 0.6733, 0.6144], ["C", 0.8317, 0.0038, 0.6145], ["C", 0.6666, 0.1734, 0.6139], ["C", 0.833, 0.5081, 0.6137], ["C", 0.9988, 0.8382, 0.6147], ["C", 0.9992, 0.3399, 0.6143], ["Si", 0.167, 0.6683, 0.571], ["Si", 0.3332, 0.0011, 0.5712], ["Si", 0.1661, 0.1672, 0.5708], ["Si", 0.3329, 0.501, 0.5709], ["Si", 0.4999, 0.8343, 0.5709], ["Si", 0.4998, 0.334, 0.571], ["Si", 0.6667, 0.6679, 0.5709], ["Si", 0.8329, 0.0003, 0.5709], ["Si", 0.6665, 0.1678, 0.5708], ["Si", 0.8333, 0.5015, 0.5707], ["Si", 0.9998, 0.8338, 0.571], ["Si", 0.9999, 0.3346, 0.5709], ["C", 0.1667, 0.5, 0.5564], ["C", 0.3333, 0.8333, 0.5564], ["C", 0.1667, 1.0, 0.5564], ["C", 0.3333, 0.3333, 0.5564], ["C", 0.5, 0.6667, 0.5564], ["C", 0.5, 0.1667, 0.5564], ["C", 0.6667, 0.5, 0.5564], ["C", 0.8333, 0.8333, 0.5564], ["C", 0.6667, 1.0, 0.5564], ["C", 0.8333, 0.3333, 0.5564], ["C", 0.0, 0.6667, 0.5564], ["C", 0.0, 0.1667, 0.5564], ["Si", 0.1667, 0.5, 0.5129], ["Si", 0.3333, 0.8333, 0.5129], ["Si", 0.1667, 1.0, 0.5129], ["Si", 0.3333, 0.3333, 0.5129], ["Si", 0.5, 0.6667, 0.5129], ["Si", 0.5, 0.1667, 0.5129], ["Si", 0.6667, 0.5, 0.5129], ["Si", 0.8333, 0.8333, 0.5129], ["Si", 0.6667, 1.0, 0.5129], ["Si", 0.8333, 0.3333, 0.5129], ["Si", 0.0, 0.6667, 0.5129], ["Si", 0.0, 0.1667, 0.5129], ["C", 0.1667, 0.6667, 0.4985], ["C", 0.3333, 0.0, 0.4985], ["C", 0.1667, 0.1667, 0.4985], ["C", 0.3333, 0.5, 0.4985], ["C", 0.5, 0.8333, 0.4985], ["C", 0.5, 0.3333, 0.4985], ["C", 0.6667, 0.6667, 0.4985], ["C", 0.8333, 0.0, 0.4985], ["C", 0.6667, 0.1667, 0.4985], ["C", 0.8333, 0.5, 0.4985], ["C", 0.0, 0.8333, 0.4985], ["C", 0.0, 0.3333, 0.4985], ["Si", 0.1667, 0.6667, 0.4552], ["Si", 0.3333, 0.0, 0.4552], ["Si", 0.1667, 0.1667, 0.4552], ["Si", 0.3333, 0.5, 0.4552], ["Si", 0.5, 0.8333, 0.4552], ["Si", 0.5, 0.3333, 0.4552], ["Si", 0.6667, 0.6667, 0.4552], ["Si", 0.8333, 0.0, 0.4552], ["Si", 0.6667, 0.1667, 0.4552], ["Si", 0.8333, 0.5, 0.4552], ["Si", 0.0, 0.8333, 0.4552], ["Si", 0.0, 0.3333, 0.4552], ["C", 1.0, 0.5, 0.4409], ["C", 0.1667, 0.8333, 0.4409], ["C", 0.0, 0.0, 0.4409], ["C", 0.1667, 0.3333, 0.4409], ["C", 0.3333, 0.6667, 0.4409], ["C", 0.3333, 0.1667, 0.4409], ["C", 0.5, 0.5, 0.4409], ["C", 0.6667, 0.8333, 0.4409], ["C", 0.5, 1.0, 0.4409], ["C", 0.6667, 0.3333, 0.4409], ["C", 0.8333, 0.6667, 0.4409], ["C", 0.8333, 0.1667, 0.4409], ["Si", 1.0, 0.5, 0.3975], ["Si", 0.1667, 0.8333, 0.3975], ["Si", 0.0, 0.0, 0.3975], ["Si", 0.1667, 0.3333, 0.3975], ["Si", 0.3333, 0.6667, 0.3975], ["Si", 0.3333, 0.1667, 0.3975], ["Si", 0.5, 0.5, 0.3975], ["Si", 0.6667, 0.8333, 0.3975], ["Si", 0.5, 1.0, 0.3975], ["Si", 0.6667, 0.3333, 0.3975], ["Si", 0.8333, 0.6667, 0.3975], ["Si", 0.8333, 0.1667, 0.3975], ["C", 0.1667, 0.6667, 0.383], ["C", 0.3333, 0.0, 0.383], ["C", 0.1667, 0.1667, 0.383], ["C", 0.3333, 0.5, 0.383], ["C", 0.5, 0.8333, 0.383], ["C", 0.5, 0.3333, 0.383], ["C", 0.6667, 0.6667, 0.383], ["C", 0.8333, 0.0, 0.383], ["C", 0.6667, 0.1667, 0.383], ["C", 0.8333, 0.5, 0.383], ["C", 0.0, 0.8333, 0.383], ["C", 0.0, 0.3333, 0.383], ["H", 0.1667, 0.6667, 0.3585], ["H", 0.3333, 0.0, 0.3585], ["H", 0.1667, 0.1667, 0.3585], ["H", 0.3333, 0.5, 0.3585], ["H", 0.5, 0.8333, 0.3585], ["H", 0.5, 0.3333, 0.3585], ["H", 0.6667, 0.6667, 0.3585], ["H", 0.8333, 0.0, 0.3585], ["H", 0.6667, 0.1667, 0.3585], ["H", 0.8333, 0.5, 0.3585], ["H", 0.0, 0.8333, 0.3585], ["H", 0.0, 0.3333, 0.3585], ["Si", 0.0025, 0.4976, 0.9996], ["Si", 0.1697, 0.8342, 0.9986], ["Si", 0.9996, 0.997, 0.001], ["Si", 0.1672, 0.3351, 0.0], ["Si", 0.3359, 0.6643, 0.9982], ["Si", 0.3417, 0.1694, 0.0004], ["Si", 0.5007, 0.4982, 0.9997], ["Si", 0.6707, 0.8336, 0.9999], ["Si", 0.5027, 0.9974, 0.9993], ["Si", 0.6676, 0.335, 0.0007], ["Si", 0.8352, 0.664, 0.0012], ["Si", 0.8385, 0.1697, 0.9989], ["C", 0.1682, 0.666, 0.0134], ["C", 0.3377, 0.0011, 0.0141], ["C", 0.1699, 0.1665, 0.0131], ["C", 0.3351, 0.4983, 0.0144], ["C", 0.503, 0.8322, 0.014], ["C", 0.5029, 0.3346, 0.0153], ["C", 0.6677, 0.6656, 0.014], ["C", 0.8354, 0.0021, 0.0143], ["C", 0.6695, 0.1671, 0.013], ["C", 0.836, 0.4983, 0.0147], ["C", 0.0015, 0.8319, 0.0147], ["C", 0.0013, 0.3324, 0.0148], ["Si", 0.1669, 0.6666, 0.057], ["Si", 0.3342, 1.0, 0.0575], ["Si", 0.1674, 0.1668, 0.0574], ["Si", 0.3336, 0.4999, 0.0575], ["Si", 0.5003, 0.833, 0.0573], ["Si", 0.5002, 0.3335, 0.0582], ["Si", 0.6664, 0.6665, 0.0576], ["Si", 0.8334, 0.0006, 0.0577], ["Si", 0.6672, 0.1665, 0.0573], ["Si", 0.8342, 0.4998, 0.0579], ["Si", 0.0005, 0.8329, 0.0578], ["Si", 0.0001, 0.3332, 0.0579], ["C", 0.1667, 0.5, 0.072], ["C", 0.3333, 0.8333, 0.072], ["C", 0.1667, 1.0, 0.072], ["C", 0.3333, 0.3333, 0.072], ["C", 0.5, 0.6667, 0.072], ["C", 0.5, 0.1667, 0.072], ["C", 0.6667, 0.5, 0.072], ["C", 0.8333, 0.8333, 0.072], ["C", 0.6667, 1.0, 0.072], ["C", 0.8333, 0.3333, 0.072], ["C", 0.0, 0.6667, 0.072], ["C", 0.0, 0.1667, 0.072], ["Si", 0.1667, 0.5, 0.1155], ["Si", 0.3333, 0.8333, 0.1155], ["Si", 0.1667, 1.0, 0.1155], ["Si", 0.3333, 0.3333, 0.1155], ["Si", 0.5, 0.6667, 0.1155], ["Si", 0.5, 0.1667, 0.1155], ["Si", 0.6667, 0.5, 0.1155], ["Si", 0.8333, 0.8333, 0.1155], ["Si", 0.6667, 1.0, 0.1155], ["Si", 0.8333, 0.3333, 0.1155], ["Si", 0.0, 0.6667, 0.1155], ["Si", 0.0, 0.1667, 0.1155], ["C", 0.1667, 0.6667, 0.1299], ["C", 0.3333, 0.0, 0.1299], ["C", 0.1667, 0.1667, 0.1299], ["C", 0.3333, 0.5, 0.1299], ["C", 0.5, 0.8333, 0.1299], ["C", 0.5, 0.3333, 0.1299], ["C", 0.6667, 0.6667, 0.1299], ["C", 0.8333, 0.0, 0.1299], ["C", 0.6667, 0.1667, 0.1299], ["C", 0.8333, 0.5, 0.1299], ["C", 0.0, 0.8333, 0.1299], ["C", 0.0, 0.3333, 0.1299], ["Si", 0.1667, 0.6667, 0.1732], ["Si", 0.3333, 0.0, 0.1732], ["Si", 0.1667, 0.1667, 0.1732], ["Si", 0.3333, 0.5, 0.1732], ["Si", 0.5, 0.8333, 0.1732], ["Si", 0.5, 0.3333, 0.1732], ["Si", 0.6667, 0.6667, 0.1732], ["Si", 0.8333, 0.0, 0.1732], ["Si", 0.6667, 0.1667, 0.1732], ["Si", 0.8333, 0.5, 0.1732], ["Si", 0.0, 0.8333, 0.1732], ["Si", 0.0, 0.3333, 0.1732], ["C", 1.0, 0.5, 0.1875], ["C", 0.1667, 0.8333, 0.1875], ["C", 0.0, 0.0, 0.1875], ["C", 0.1667, 0.3333, 0.1875], ["C", 0.3333, 0.6667, 0.1875], ["C", 0.3333, 0.1667, 0.1875], ["C", 0.5, 0.5, 0.1875], ["C", 0.6667, 0.8333, 0.1875], ["C", 0.5, 1.0, 0.1875], ["C", 0.6667, 0.3333, 0.1875], ["C", 0.8333, 0.6667, 0.1875], ["C", 0.8333, 0.1667, 0.1875], ["Si", 1.0, 0.5, 0.2309], ["Si", 0.1667, 0.8333, 0.2309], ["Si", 0.0, 0.0, 0.2309], ["Si", 0.1667, 0.3333, 0.2309], ["Si", 0.3333, 0.6667, 0.2309], ["Si", 0.3333, 0.1667, 0.2309], ["Si", 0.5, 0.5, 0.2309], ["Si", 0.6667, 0.8333, 0.2309], ["Si", 0.5, 1.0, 0.2309], ["Si", 0.6667, 0.3333, 0.2309], ["Si", 0.8333, 0.6667, 0.2309], ["Si", 0.8333, 0.1667, 0.2309], ["C", 0.1667, 0.6667, 0.2454], ["C", 0.3333, 0.0, 0.2454], ["C", 0.1667, 0.1667, 0.2454], ["C", 0.3333, 0.5, 0.2454], ["C", 0.5, 0.8333, 0.2454], ["C", 0.5, 0.3333, 0.2454], ["C", 0.6667, 0.6667, 0.2454], ["C", 0.8333, 0.0, 0.2454], ["C", 0.6667, 0.1667, 0.2454], ["C", 0.8333, 0.5, 0.2454], ["C", 0.0, 0.8333, 0.2454], ["C", 0.0, 0.3333, 0.2454], ["H", 0.1667, 0.6667, 0.2699], ["H", 0.3333, 0.0, 0.2699], ["H", 0.1667, 0.1667, 0.2699], ["H", 0.3333, 0.5, 0.2699], ["H", 0.5, 0.8333, 0.2699], ["H", 0.5, 0.3333, 0.2699], ["H", 0.6667, 0.6667, 0.2699], ["H", 0.8333, 0.0, 0.2699], ["H", 0.6667, 0.1667, 0.2699], ["H", 0.8333, 0.5, 0.2699], ["H", 0.0, 0.8333, 0.2699], ["H", 0.0, 0.3333, 0.2699], ["Sc", 0.3307, 0.7443, 0.8039], ["O", 0.8282, 0.6783, 0.6678], ["O", 0.193, 0.5557, 0.732], ["O", 0.9916, 0.0017, 0.6671], ["O", 0.6579, 0.3471, 0.963], ["Sc", 0.0256, 0.5566, 0.7587], ["Sc", 0.4942, 0.368, 0.8686], ["N", 0.1816, 0.8539, 0.9599], ["O", 0.1965, 0.0787, 0.8613], ["O", 0.3437, 0.9201, 0.833], ["O", 0.4942, 0.4797, 0.9619], ["O", 0.6873, 0.2308, 0.7879], ["Sc", 0.2082, 0.4381, 0.8652], ["O", 0.113, 0.309, 0.9059], ["O", 0.3612, 0.9075, 0.7261], ["Sc", 0.3277, 0.8122, 0.9363], ["Sc", 0.3524, 0.7742, 0.8706], ["O", 0.9988, 0.1744, 0.7193], ["O", 0.7022, 0.1098, 0.846], ["O", 0.8463, 0.4036, 0.8454], ["O", 0.8314, 0.6532, 0.9635], ["O", 0.5093, 0.7047, 0.7275], ["Sc", 0.328, 0.4893, 0.9333], ["Sc", 0.4943, 0.3522, 0.7437], ["O", 0.3746, 0.436, 0.8446], ["Sc", 0.9999, 0.8447, 0.6964], ["O", 0.8248, 0.1624, 0.6656], ["Sc", 0.5314, 0.0714, 0.7517], ["O", 0.8679, 0.641, 0.9032], ["O", 0.3811, 0.0873, 0.7782], ["O", 0.1797, 0.7403, 0.778], ["Sc", 0.1726, 0.0167, 0.9415], ["Sc", 0.5473, 0.0728, 0.8174], ["Sc", 0.6783, 0.1906, 0.6915], ["O", 0.843, 0.0731, 0.7846], ["Sc", 0.6766, 0.9214, 0.8682], ["O", 0.9722, 0.6898, 0.7285], ["Sc", 0.8437, 0.5109, 0.6951], ["O", 0.9285, 0.4083, 0.9062], ["O", 0.8496, 0.3632, 0.7233], ["Al", 0.002, 0.3279, 0.937], ["N", 0.5023, 0.0127, 0.6685], ["Al", 0.1211, 0.9002, 0.8763], ["O", 0.5117, 0.9075, 0.9017], ["O", 0.407, 0.3634, 0.9097], ["Al", 0.5069, 0.3344, 0.9394], ["O", 0.8087, 0.1013, 0.8995], ["O", 0.8136, 0.8351, 0.7214], ["Sc", 0.5225, 0.5919, 0.8153], ["Al", 0.3466, 0.546, 0.7451], ["Sc", 0.8062, 0.7277, 0.8677], ["N", 0.6822, 0.0339, 0.7249], ["Sc", 0.8893, 0.2539, 0.816], ["O", 0.5157, 0.1985, 0.719], ["Sc", 0.9104, 0.9492, 0.8056], ["O", 0.5791, 0.4732, 0.7832], ["N", 0.3394, 0.6581, 0.9598], ["O", 0.9852, 0.4721, 0.9618], ["O", 0.1021, 0.974, 0.7927], ["Sc", 0.1986, 0.9195, 0.7581], ["O", 0.5021, 0.766, 0.8403], ["Sc", 0.3401, 0.0318, 0.6914], ["Sc", 0.6612, 0.8769, 0.7584], ["Sc", 0.6709, 0.9881, 0.9353], ["O", 0.5089, 0.989, 0.9613], ["Sc", 0.8362, 0.0146, 0.695], ["O", 0.0018, 0.7595, 0.8515], ["Sc", 0.7533, 0.2575, 0.8818], ["O", 0.0369, 0.2582, 0.845], ["O", 0.164, 0.8582, 0.6672], ["O", 0.1662, 0.3406, 0.6662], ["Sc", 0.2804, 0.0723, 0.8207], ["O", 0.6698, 0.5222, 0.7225], ["N", 0.0018, 0.522, 0.6677], ["O", 0.1539, 0.3423, 0.9624], ["O", 0.6315, 0.3306, 0.9056], ["N", 0.3332, 0.3789, 0.7304], ["O", 0.9959, 0.3756, 0.7804], ["O", 0.8472, 0.1767, 0.96], ["Sc", 0.6318, 0.6548, 0.6951], ["O", 0.8652, 0.5615, 0.7846], ["Sc", 0.8303, 0.4915, 0.9344], ["O", 0.3586, 0.1825, 0.9615], ["Sc", 0.8869, 0.2219, 0.7483], ["O", 0.1803, 0.6034, 0.8454], ["O", 0.9942, 0.986, 0.9631], ["Sc", 0.7843, 0.6506, 0.7578], ["O", 0.1678, 0.0145, 0.7191], ["O", 0.5023, 0.5166, 0.6655], ["O", 0.3833, 0.6016, 0.7845], ["O", 0.7096, 0.7912, 0.9008], ["O", 0.0264, 0.9422, 0.9056], ["Sc", 0.0027, 0.5855, 0.8685], ["Sc", 0.0065, 0.1117, 0.8781], ["O", 0.685, 0.3535, 0.6658], ["Sc", 0.7021, 0.416, 0.8104], ["O", 0.7324, 0.7712, 0.7873], ["Sc", 0.1577, 0.5063, 0.688], ["O", 0.3105, 0.6014, 0.8973], ["O", 0.6576, 0.8384, 0.668], ["O", 0.5043, 0.2336, 0.8358], ["O", 0.3338, 0.6786, 0.667], ["N", 0.8599, 0.935, 0.8501], ["O", 0.5196, 0.9166, 0.7833], ["Sc", 0.8421, 0.8051, 0.9342], ["O", 0.2086, 0.8157, 0.8942], ["Sc", 0.4742, 0.8442, 0.6973], ["Sc", 0.1934, 0.2215, 0.7016], ["O", 0.6946, 0.8455, 0.9621], ["O", 0.3188, 0.1813, 0.6666], ["O", 0.6602, 0.5467, 0.8449]]}, "structure_after_r2scan": {"lattice_angstrom": [[9.228, 5.328, 0.0], [-9.228, 5.328, 0.0], [0.0, 0.0, 43.61]], "sites_fractional": [["Si", 0.9986, 0.5044, 0.6292], ["Si", 0.1651, 0.8364, 0.6292], ["Si", 0.9976, 0.0006, 0.6286], ["Si", 0.164, 0.3334, 0.628], ["Si", 0.3316, 0.6687, 0.6285], ["Si", 0.3304, 0.1708, 0.6289], ["Si", 0.4975, 0.5012, 0.6285], ["Si", 0.6623, 0.8335, 0.629], ["Si", 0.4991, 0.0028, 0.6294], ["Si", 0.6678, 0.3375, 0.6283], ["Si", 0.8305, 0.668, 0.6287], ["Si", 0.8316, 0.1679, 0.628], ["C", 0.1666, 0.6706, 0.6144], ["C", 0.3319, 0.0032, 0.6148], ["C", 0.1634, 0.1669, 0.6141], ["C", 0.3309, 0.5012, 0.6142], ["C", 0.4983, 0.8349, 0.6145], ["C", 0.4989, 0.3348, 0.6146], ["C", 0.6652, 0.669, 0.6144], ["C", 0.8308, 0.9996, 0.6146], ["C", 0.6657, 0.1691, 0.6141], ["C", 0.8321, 0.5036, 0.6139], ["C", 0.9978, 0.8342, 0.6147], ["C", 0.9982, 0.3352, 0.6143], ["Si", 0.1668, 0.6675, 0.571], ["Si", 0.3332, 0.0005, 0.5712], ["Si", 0.1659, 0.1664, 0.5707], ["Si", 0.3328, 0.5002, 0.5708], ["Si", 0.4996, 0.8335, 0.5709], ["Si", 0.4998, 0.3333, 0.571], ["Si", 0.6666, 0.6672, 0.5709], ["Si", 0.8328, 0.9995, 0.5709], ["Si", 0.6663, 0.1671, 0.5708], ["Si", 0.8332, 0.5008, 0.5708], ["Si", 0.9995, 0.8332, 0.571], ["Si", 0.9996, 0.3337, 0.5709], ["C", 0.1667, 0.5, 0.5564], ["C", 0.3333, 0.8333, 0.5564], ["C", 0.1667, 1.0, 0.5564], ["C", 0.3333, 0.3333, 0.5564], ["C", 0.5, 0.6667, 0.5564], ["C", 0.5, 0.1667, 0.5564], ["C", 0.6667, 0.5, 0.5564], ["C", 0.8333, 0.8333, 0.5564], ["C", 0.6667, 1.0, 0.5564], ["C", 0.8333, 0.3333, 0.5564], ["C", 0.0, 0.6667, 0.5564], ["C", 0.0, 0.1667, 0.5564], ["Si", 0.1667, 0.5, 0.5129], ["Si", 0.3333, 0.8333, 0.5129], ["Si", 0.1667, 1.0, 0.5129], ["Si", 0.3333, 0.3333, 0.5129], ["Si", 0.5, 0.6667, 0.5129], ["Si", 0.5, 0.1667, 0.5129], ["Si", 0.6667, 0.5, 0.5129], ["Si", 0.8333, 0.8333, 0.5129], ["Si", 0.6667, 1.0, 0.5129], ["Si", 0.8333, 0.3333, 0.5129], ["Si", 0.0, 0.6667, 0.5129], ["Si", 0.0, 0.1667, 0.5129], ["C", 0.1667, 0.6667, 0.4985], ["C", 0.3333, 0.0, 0.4985], ["C", 0.1667, 0.1667, 0.4985], ["C", 0.3333, 0.5, 0.4985], ["C", 0.5, 0.8333, 0.4985], ["C", 0.5, 0.3333, 0.4985], ["C", 0.6667, 0.6667, 0.4985], ["C", 0.8333, 0.0, 0.4985], ["C", 0.6667, 0.1667, 0.4985], ["C", 0.8333, 0.5, 0.4985], ["C", 0.0, 0.8333, 0.4985], ["C", 0.0, 0.3333, 0.4985], ["Si", 0.1667, 0.6667, 0.4552], ["Si", 0.3333, 0.0, 0.4552], ["Si", 0.1667, 0.1667, 0.4552], ["Si", 0.3333, 0.5, 0.4552], ["Si", 0.5, 0.8333, 0.4552], ["Si", 0.5, 0.3333, 0.4552], ["Si", 0.6667, 0.6667, 0.4552], ["Si", 0.8333, 0.0, 0.4552], ["Si", 0.6667, 0.1667, 0.4552], ["Si", 0.8333, 0.5, 0.4552], ["Si", 0.0, 0.8333, 0.4552], ["Si", 0.0, 0.3333, 0.4552], ["C", 1.0, 0.5, 0.4409], ["C", 0.1667, 0.8333, 0.4409], ["C", 0.0, 0.0, 0.4409], ["C", 0.1667, 0.3333, 0.4409], ["C", 0.3333, 0.6667, 0.4409], ["C", 0.3333, 0.1667, 0.4409], ["C", 0.5, 0.5, 0.4409], ["C", 0.6667, 0.8333, 0.4409], ["C", 0.5, 1.0, 0.4409], ["C", 0.6667, 0.3333, 0.4409], ["C", 0.8333, 0.6667, 0.4409], ["C", 0.8333, 0.1667, 0.4409], ["Si", 1.0, 0.5, 0.3975], ["Si", 0.1667, 0.8333, 0.3975], ["Si", 0.0, 0.0, 0.3975], ["Si", 0.1667, 0.3333, 0.3975], ["Si", 0.3333, 0.6667, 0.3975], ["Si", 0.3333, 0.1667, 0.3975], ["Si", 0.5, 0.5, 0.3975], ["Si", 0.6667, 0.8333, 0.3975], ["Si", 0.5, 1.0, 0.3975], ["Si", 0.6667, 0.3333, 0.3975], ["Si", 0.8333, 0.6667, 0.3975], ["Si", 0.8333, 0.1667, 0.3975], ["C", 0.1667, 0.6667, 0.383], ["C", 0.3333, 0.0, 0.383], ["C", 0.1667, 0.1667, 0.383], ["C", 0.3333, 0.5, 0.383], ["C", 0.5, 0.8333, 0.383], ["C", 0.5, 0.3333, 0.383], ["C", 0.6667, 0.6667, 0.383], ["C", 0.8333, 0.0, 0.383], ["C", 0.6667, 0.1667, 0.383], ["C", 0.8333, 0.5, 0.383], ["C", 0.0, 0.8333, 0.383], ["C", 0.0, 0.3333, 0.383], ["H", 0.1667, 0.6667, 0.3585], ["H", 0.3333, 0.0, 0.3585], ["H", 0.1667, 0.1667, 0.3585], ["H", 0.3333, 0.5, 0.3585], ["H", 0.5, 0.8333, 0.3585], ["H", 0.5, 0.3333, 0.3585], ["H", 0.6667, 0.6667, 0.3585], ["H", 0.8333, 0.0, 0.3585], ["H", 0.6667, 0.1667, 0.3585], ["H", 0.8333, 0.5, 0.3585], ["H", 0.0, 0.8333, 0.3585], ["H", 0.0, 0.3333, 0.3585], ["Si", 0.0014, 0.4954, 0.9994], ["Si", 0.1686, 0.8339, 0.9983], ["Si", 0.9978, 0.9951, 0.0008], ["Si", 0.166, 0.3329, 0.9999], ["Si", 0.3353, 0.6633, 0.9979], ["Si", 0.3399, 0.1673, 0.0005], ["Si", 0.5004, 0.4963, 0.9997], ["Si", 0.6699, 0.8313, 0.9999], ["Si", 0.5015, 0.9961, 0.9993], ["Si", 0.666, 0.3326, 0.0008], ["Si", 0.8345, 0.6615, 0.001], ["Si", 0.8368, 0.1672, 0.9988], ["C", 0.1672, 0.6649, 0.0129], ["C", 0.3368, 0.9995, 0.0141], ["C", 0.1684, 0.1648, 0.013], ["C", 0.3344, 0.497, 0.014], ["C", 0.5024, 0.8309, 0.0139], ["C", 0.5016, 0.3327, 0.0153], ["C", 0.6673, 0.6637, 0.0139], ["C", 0.8341, 0.0002, 0.0142], ["C", 0.6684, 0.1654, 0.013], ["C", 0.8351, 0.4962, 0.0145], ["C", 0.0001, 0.8303, 0.0146], ["C", 0.0004, 0.3306, 0.0146], ["Si", 0.1666, 0.6663, 0.0568], ["Si", 0.3341, 0.9997, 0.0574], ["Si", 0.1671, 0.1664, 0.0573], ["Si", 0.3334, 0.4996, 0.0573], ["Si", 0.5001, 0.8326, 0.0572], ["Si", 0.4999, 0.3331, 0.0581], ["Si", 0.6662, 0.6661, 0.0576], ["Si", 0.8333, 0.0003, 0.0576], ["Si", 0.667, 0.1662, 0.0572], ["Si", 0.834, 0.4994, 0.0578], ["Si", 0.0002, 0.8325, 0.0577], ["Si", 0.9999, 0.3329, 0.0577], ["C", 0.1667, 0.5, 0.072], ["C", 0.3333, 0.8333, 0.072], ["C", 0.1667, 1.0, 0.072], ["C", 0.3333, 0.3333, 0.072], ["C", 0.5, 0.6667, 0.072], ["C", 0.5, 0.1667, 0.072], ["C", 0.6667, 0.5, 0.072], ["C", 0.8333, 0.8333, 0.072], ["C", 0.6667, 1.0, 0.072], ["C", 0.8333, 0.3333, 0.072], ["C", 0.0, 0.6667, 0.072], ["C", 0.0, 0.1667, 0.072], ["Si", 0.1667, 0.5, 0.1155], ["Si", 0.3333, 0.8333, 0.1155], ["Si", 0.1667, 1.0, 0.1155], ["Si", 0.3333, 0.3333, 0.1155], ["Si", 0.5, 0.6667, 0.1155], ["Si", 0.5, 0.1667, 0.1155], ["Si", 0.6667, 0.5, 0.1155], ["Si", 0.8333, 0.8333, 0.1155], ["Si", 0.6667, 1.0, 0.1155], ["Si", 0.8333, 0.3333, 0.1155], ["Si", 0.0, 0.6667, 0.1155], ["Si", 0.0, 0.1667, 0.1155], ["C", 0.1667, 0.6667, 0.1299], ["C", 0.3333, 0.0, 0.1299], ["C", 0.1667, 0.1667, 0.1299], ["C", 0.3333, 0.5, 0.1299], ["C", 0.5, 0.8333, 0.1299], ["C", 0.5, 0.3333, 0.1299], ["C", 0.6667, 0.6667, 0.1299], ["C", 0.8333, 0.0, 0.1299], ["C", 0.6667, 0.1667, 0.1299], ["C", 0.8333, 0.5, 0.1299], ["C", 0.0, 0.8333, 0.1299], ["C", 0.0, 0.3333, 0.1299], ["Si", 0.1667, 0.6667, 0.1732], ["Si", 0.3333, 0.0, 0.1732], ["Si", 0.1667, 0.1667, 0.1732], ["Si", 0.3333, 0.5, 0.1732], ["Si", 0.5, 0.8333, 0.1732], ["Si", 0.5, 0.3333, 0.1732], ["Si", 0.6667, 0.6667, 0.1732], ["Si", 0.8333, 0.0, 0.1732], ["Si", 0.6667, 0.1667, 0.1732], ["Si", 0.8333, 0.5, 0.1732], ["Si", 0.0, 0.8333, 0.1732], ["Si", 0.0, 0.3333, 0.1732], ["C", 1.0, 0.5, 0.1875], ["C", 0.1667, 0.8333, 0.1875], ["C", 0.0, 0.0, 0.1875], ["C", 0.1667, 0.3333, 0.1875], ["C", 0.3333, 0.6667, 0.1875], ["C", 0.3333, 0.1667, 0.1875], ["C", 0.5, 0.5, 0.1875], ["C", 0.6667, 0.8333, 0.1875], ["C", 0.5, 1.0, 0.1875], ["C", 0.6667, 0.3333, 0.1875], ["C", 0.8333, 0.6667, 0.1875], ["C", 0.8333, 0.1667, 0.1875], ["Si", 1.0, 0.5, 0.2309], ["Si", 0.1667, 0.8333, 0.2309], ["Si", 0.0, 0.0, 0.2309], ["Si", 0.1667, 0.3333, 0.2309], ["Si", 0.3333, 0.6667, 0.2309], ["Si", 0.3333, 0.1667, 0.2309], ["Si", 0.5, 0.5, 0.2309], ["Si", 0.6667, 0.8333, 0.2309], ["Si", 0.5, 1.0, 0.2309], ["Si", 0.6667, 0.3333, 0.2309], ["Si", 0.8333, 0.6667, 0.2309], ["Si", 0.8333, 0.1667, 0.2309], ["C", 0.1667, 0.6667, 0.2454], ["C", 0.3333, 0.0, 0.2454], ["C", 0.1667, 0.1667, 0.2454], ["C", 0.3333, 0.5, 0.2454], ["C", 0.5, 0.8333, 0.2454], ["C", 0.5, 0.3333, 0.2454], ["C", 0.6667, 0.6667, 0.2454], ["C", 0.8333, 0.0, 0.2454], ["C", 0.6667, 0.1667, 0.2454], ["C", 0.8333, 0.5, 0.2454], ["C", 0.0, 0.8333, 0.2454], ["C", 0.0, 0.3333, 0.2454], ["H", 0.1667, 0.6667, 0.2699], ["H", 0.3333, 0.0, 0.2699], ["H", 0.1667, 0.1667, 0.2699], ["H", 0.3333, 0.5, 0.2699], ["H", 0.5, 0.8333, 0.2699], ["H", 0.5, 0.3333, 0.2699], ["H", 0.6667, 0.6667, 0.2699], ["H", 0.8333, 0.0, 0.2699], ["H", 0.6667, 0.1667, 0.2699], ["H", 0.8333, 0.5, 0.2699], ["H", 0.0, 0.8333, 0.2699], ["H", 0.0, 0.3333, 0.2699], ["Sc", 0.3251, 0.7256, 0.8042], ["O", 0.8275, 0.6708, 0.6677], ["O", 0.1911, 0.5459, 0.7321], ["O", 0.9913, 0.9961, 0.667], ["O", 0.6545, 0.3415, 0.9629], ["Sc", 0.0205, 0.5405, 0.7587], ["Sc", 0.4844, 0.3453, 0.8685], ["N", 0.18, 0.8572, 0.9595], ["O", 0.1928, 0.0562, 0.8624], ["O", 0.3377, 0.8971, 0.8336], ["O", 0.4948, 0.4766, 0.9618], ["O", 0.6792, 0.2125, 0.7879], ["Sc", 0.2006, 0.4154, 0.8654], ["O", 0.0985, 0.2837, 0.9058], ["O", 0.3561, 0.8951, 0.7258], ["Sc", 0.3225, 0.811, 0.9365], ["Sc", 0.3445, 0.7521, 0.871], ["O", 0.9957, 0.1664, 0.7186], ["O", 0.696, 0.091, 0.8459], ["O", 0.839, 0.3848, 0.8453], ["O", 0.831, 0.6469, 0.9633], ["O", 0.5064, 0.6947, 0.7273], ["Sc", 0.3317, 0.4877, 0.9343], ["Sc", 0.494, 0.3446, 0.7427], ["O", 0.3657, 0.413, 0.8441], ["Sc", 0.9979, 0.837, 0.6961], ["O", 0.8219, 0.1549, 0.6656], ["Sc", 0.5236, 0.0561, 0.7522], ["O", 0.86, 0.6227, 0.903], ["O", 0.372, 0.0623, 0.7794], ["O", 0.1749, 0.7236, 0.7783], ["Sc", 0.1683, 0.0187, 0.9409], ["Sc", 0.5398, 0.0539, 0.8176], ["Sc", 0.6754, 0.1817, 0.6917], ["O", 0.8382, 0.0582, 0.7844], ["Sc", 0.6677, 0.9007, 0.8684], ["O", 0.9733, 0.684, 0.7291], ["Sc", 0.8437, 0.5031, 0.6947], ["O", 0.9226, 0.3924, 0.9062], ["O", 0.8505, 0.3572, 0.7236], ["Al", 0.9992, 0.3174, 0.937], ["N", 0.5001, 0.0049, 0.6687], ["Al", 0.1119, 0.8784, 0.8776], ["O", 0.5033, 0.8916, 0.9019], ["O", 0.4031, 0.3534, 0.9098], ["Al", 0.5034, 0.3268, 0.9395], ["O", 0.7991, 0.0813, 0.8993], ["O", 0.8116, 0.8265, 0.7206], ["Sc", 0.5128, 0.5696, 0.8155], ["Al", 0.3441, 0.5353, 0.7448], ["Sc", 0.7965, 0.7065, 0.8678], ["N", 0.6793, 0.0244, 0.7251], ["Sc", 0.8831, 0.2363, 0.8162], ["O", 0.5129, 0.1868, 0.7196], ["Sc", 0.9041, 0.9334, 0.8058], ["O", 0.5734, 0.4562, 0.7831], ["N", 0.3393, 0.6581, 0.9593], ["O", 0.9842, 0.4672, 0.9616], ["O", 0.0936, 0.9522, 0.7928], ["Sc", 0.1893, 0.8995, 0.7577], ["O", 0.4949, 0.7442, 0.8405], ["Sc", 0.337, 0.023, 0.6915], ["Sc", 0.6577, 0.8644, 0.7586], ["Sc", 0.6632, 0.9784, 0.9356], ["O", 0.506, 0.9865, 0.9613], ["Sc", 0.8328, 0.0049, 0.6945], ["O", 0.9948, 0.7412, 0.8518], ["Sc", 0.7457, 0.2398, 0.8818], ["O", 0.029, 0.2357, 0.8446], ["O", 0.1622, 0.8511, 0.6671], ["O", 0.1638, 0.3325, 0.6659], ["Sc", 0.2704, 0.0445, 0.8213], ["O", 0.6701, 0.5143, 0.7223], ["N", 0.0017, 0.5141, 0.6678], ["O", 0.1536, 0.3393, 0.962], ["O", 0.6215, 0.3093, 0.9053], ["N", 0.3313, 0.3694, 0.7294], ["O", 0.9902, 0.3608, 0.7808], ["O", 0.8435, 0.1707, 0.9599], ["Sc", 0.6303, 0.6463, 0.6948], ["O", 0.8578, 0.5425, 0.7843], ["Sc", 0.8277, 0.4799, 0.9349], ["O", 0.3546, 0.1791, 0.9617], ["Sc", 0.8825, 0.209, 0.7482], ["O", 0.1726, 0.5815, 0.8458], ["O", 0.9915, 0.9834, 0.9628], ["Sc", 0.7842, 0.6392, 0.758], ["O", 0.1652, 0.0053, 0.7192], ["O", 0.5015, 0.5089, 0.6654], ["O", 0.3791, 0.5851, 0.7842], ["O", 0.7009, 0.7709, 0.9008], ["O", 0.0175, 0.9248, 0.9058], ["Sc", 0.9953, 0.5669, 0.8683], ["Sc", 0.995, 0.0916, 0.8785], ["O", 0.6841, 0.3459, 0.666], ["Sc", 0.6947, 0.3969, 0.8102], ["O", 0.7295, 0.7569, 0.7867], ["Sc", 0.155, 0.4947, 0.6883], ["O", 0.3053, 0.5791, 0.8967], ["O", 0.6552, 0.8303, 0.6678], ["O", 0.496, 0.2117, 0.8356], ["O", 0.3302, 0.6684, 0.667], ["N", 0.8505, 0.9136, 0.8502], ["O", 0.514, 0.8987, 0.7833], ["Sc", 0.8366, 0.7951, 0.9344], ["O", 0.1982, 0.7911, 0.8946], ["Sc", 0.4695, 0.8328, 0.6969], ["Sc", 0.1893, 0.2102, 0.7008], ["O", 0.6913, 0.8394, 0.962], ["O", 0.3179, 0.1732, 0.6666], ["O", 0.651, 0.5242, 0.8448]]}, "definitions": "The barrier for holes is the channel's valence edge less the insulator's, and that for electrons is the insulator's conduction edge less the channel's. By our own rule, the glass's valence edge passes over one filled level for every 20 anions, which in oxides usually puts it 0.2 to 0.7 eV under the highest, and with nitrogen can put it further. Its conduction edge passes over up to as many empty levels that are spread over fewer than ten atoms.", "run_times": ["r²SCAN and HSE06 on the channel's crystal (8 atoms): 8 s on 16 vCPUs (Intel Xeon).", "melt, quench and vibrations of the glass with PET-MAD, 6 runs (107 atoms): 1,516 to 3,002 s each on 4 vCPUs (AMD EPYC, Intel Xeon).", "r²SCAN relaxation of the glass in the DFT code, 6 runs (107 atoms): 101 to 577 s each on 16 vCPUs (AMD EPYC, Intel Xeon).", "levels of the glass in the DFT code, once with HSE06 and twice with dielectric-dependent PBE0, 6 runs (107 atoms): 241 to 368 s each on 16 vCPUs (AMD EPYC).", "melt and quench of the insulator on the channel with PET-MAD, 10 runs (279 atoms): 813 to 1,765 s each on 16 vCPUs (AMD EPYC, Intel Xeon).", "r²SCAN relaxation of the stack in the DFT code, 10 runs (375 atoms): 163 to 303 s each on 16 vCPUs (AMD EPYC, Intel Xeon)."]}